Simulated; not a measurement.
{"material": "Ta₃Sn on SiGe(110)", "family": "metallic compounds on silicon and germanium", "design": {"semiconductor": "SiGe", "face": "(110)", "contact": "Ta3Sn"}, "name": "Ta₃Sn on SiGe(110)", "semiconductor": "SiGe", "semiconductor_face": "(110)", "contact": "Ta3Sn", "contact_structure": "relaxed from COD 4123983", "contact_space_group": "Pm-3n", "spin": "none, so any magnetic order is left out", "terminating_element": null, "segregated_element": null, "method": "Periodic cells of alternating semiconductor and contact, each with two interfaces and its own orientation of the contact, which takes the strain. The learned potential PET-MAD chose each cell's endings and arrangement. Our DFT code then relaxed all but the semiconductor's middle in r²SCAN (PAW, 480 eV). A barrier joins r²SCAN's Fermi level to the bulk's HSE06 band edges through the electrostatic potential in that middle, with spin–orbit coupling in the valence edge. It and the interface energy are means of the cell's two interfaces. The interface energy is against the bulk semiconductor and the strained contact, whose strain energy is the learned potential's, at the chemical potentials given, which are in the middle of any range that is left free, and against the pure element for any added atoms. That with no reservoir has each cell at the potentials that favour it least, of those that the two crystals allow. A relaxation has settled once its forces are under 0.12 eV/Å and the next step promises under 0.03 eV, or once they are under 0.35 eV/Å and two steps have gained under 0.03 eV.", "check_against_measurements": {"summary": "This method failed its comparison with measurements on such contacts. Against published barriers of 12 compound contacts on Si and Ge, half of them sputtered nitrides and most with one reading, it was 0.30 eV off (root mean square). The difference between two contacts was 0.36 eV off, which is worse than the 0.26 eV of predicting none, and had the right sign in only 7 of 18 pairs that differ by 0.2 eV or more. Three of the nitrides, including the worst miss, had an amorphous layer at the interface, which the calculation lacks, but it fails without them too. SiGe and interface energies are unchecked. So these values are this method's, and aren't known to be a real contact's.", "properties": {}}, "notes": ["every interface is clean and at 0 K; the search lets the outer 3 to 4 Å of each crystal mix, which for a reactive metal can take up most or all of the contact, as that may be only 11 Å thick", "the search is short and can miss the lowest arrangement, and the barriers have no image lowering or band bending", "the k-mesh is shifted to leave out the zone's centre, so states at a band's very edge aren't sampled; a negative barrier means that the Fermi level lies in the band, and its size is rough", "VASP supplied the band edges' small steps from the k-mesh to the true extrema, and the spin–orbit shift", "SiGe is an ordered crystal, which stands for the alloy with equal parts"], "caution": "Some of these results are doubtful; see the notes after them.", "electron_barrier_eV": 0.57, "hole_barrier_eV": 0.47, "hse06_band_gap_eV": 1.03, "interface_energy_J_per_m2": 0.62, "interface_energy_with_no_reservoir_J_per_m2": 0.67, "values_are": "means over the cells", "cells_without_a_result": 0, "barrier_standard_error_eV": 0.07, "barrier_standard_error_is": "from the 0.14 eV by which such a contact's cells usually scatter", "chemical_potentials_against_the_elements_eV": {"Si": 0.01, "Ge": 0.01, "Ta": -0.07, "Sn": -0.24}, "cells": [{"contact_face": "(100)", "contact_strains_percent": [4.7, -1.2], "area_angstrom2": 87.0, "formula": "Ge53Si53Sn16Ta53", "electron_barrier_eV": 0.52, "hole_barrier_eV": 0.51, "interface_energy_J_per_m2": 0.73, "rough_electron_barriers_at_the_semiconductors_upper_and_lower_faces_from_the_field_in_its_middle_eV": [0.46, 0.58], "k_mesh": [4, 2, 1], "largest_force_eV_per_angstrom": 0.063, "relaxation_settled": true, "thickest_mixed_layer_angstrom": 2.1, "contact_atoms": 69, "contact_atoms_over_3.6_angstrom_from_the_semiconductors": 42, "structure_from_the_learned_potential": {"lattice_angstrom": [[-7.841, 0.0, 0.0], [-3.921, -11.089, 0.0], [2.424, -1.061, 40.508]], "species": ["Sn", "Sn", "Ta", "Ta", "Ta", "Ta", "Sn", "Ta", "Ta", "Ta", "Ta", "Ta", "Ta", "Si", "Ta", "Ta", "Sn", "Ta", "Ta", "Ta", "Sn", "Ge", "Si", "Ge", "Si", "Ge", "Si", "Ge", "Si", "Ge", "Ge", "Si", "Si", "Ge", "Ge", "Si", "Ge", "Si", "Ge", "Si", "Ge", "Ge", "Si", "Si", "Ge", "Si", "Si", "Si", "Si", "Ge", "Ge", "Ge", "Ge", "Si", "Si", "Si", "Si", "Ge", "Ge", "Ge", "Ge", "Si", "Si", "Si", "Si", "Ge", "Ge", "Ge", "Ge", "Si", "Si", "Si", "Si", "Ge", "Ge", "Ge", "Ge", "Si", "Si", "Si", "Si", "Ge", "Ge", "Ge", "Ge", "Si", "Si", "Si", "Si", "Ge", "Ge", "Ge", "Ge", "Si", "Si", "Si", "Si", "Ge", "Ge", "Ge", "Ge", "Ge", "Ge", "Ge", "Si", "Si", "Si", "Ge", "Si", "Ge", "Si", "Ge", "Si", "Si", "Ge", "Si", "Ge", "Si", "Ge", "Ge", "Si", "Si", "Ge", "Ta", "Si", "Ta", "Si", "Ta", "Ta", "Sn", "Ta", "Ta", "Ta", "Ta", "Sn", "Ge", "Ta", "Ta", "Ta", "Ta", "Ta", "Ta", "Ta", "Ta", "Ta", "Sn", "Sn", "Sn", "Ta", "Ta", "Ta", "Ta", "Ta", "Ta", "Sn", "Sn", "Sn", "Ta", "Ta", "Ta", "Ta", "Ta", "Ta", "Ta", "Ta", "Ta", "Ta", "Ta", "Ta", "Sn", "Sn", "Sn", "Ta", "Ta", "Ta"], "cartesian_positions_angstrom": [[-2.994, -8.219, -16.469], [-2.99, -0.882, -16.305], [-5.885, -7.309, -16.365], [-5.892, 0.028, -16.305], [-7.942, -9.148, -16.329], [-4.048, -5.428, -16.267], [-6.927, -4.55, -16.239], [-7.918, -1.752, -16.213], [-1.958, -3.661, -16.207], [-4.85, -10.087, -14.864], [-8.942, -6.424, -14.747], [-5.058, -2.642, -14.68], [-9.911, -9.272, -14.003], [-6.92, -0.738, -13.969], [-4.0, -7.366, -13.926], [-4.079, 0.058, -13.827], [-6.859, -8.224, -13.825], [-1.861, -1.544, -13.684], [-7.912, -3.552, -13.676], [-5.927, -5.488, -13.681], [-3.072, -4.557, -13.654], [-5.99, -10.306, -12.196], [-9.782, -7.482, -12.194], [-7.991, -5.787, -12.081], [-5.879, -3.426, -11.984], [-4.081, -1.793, -12.005], [-8.634, -9.64, -11.723], [-7.713, -1.621, -11.682], [-1.934, -3.12, -11.66], [-4.304, -7.071, -11.368], [-4.996, -9.247, -10.189], [-7.443, -0.065, -9.833], [-7.862, -5.474, -9.703], [-5.888, -4.162, -9.669], [-2.033, -4.198, -9.577], [-3.985, -5.577, -9.579], [-9.133, -10.351, -9.458], [-5.793, -8.426, -7.97], [-4.09, -1.15, -7.95], [-9.679, -8.487, -7.9], [-7.897, -1.346, -7.846], [-7.773, -7.036, -7.898], [-5.92, -2.699, -7.808], [-2.103, -2.589, -7.842], [-3.829, -7.06, -7.75], [-7.841, -5.558, -5.941], [-3.889, -5.565, -5.875], [-3.932, 0.008, -5.866], [-0.0, 0.016, -5.874], [-9.789, -9.704, -5.847], [-5.886, -9.711, -5.914], [-5.865, -4.17, -5.894], [-1.972, -4.107, -5.92], [-5.881, -2.772, -3.921], [-1.96, -2.772, -3.921], [-5.881, -8.317, -3.921], [-9.802, -8.317, -3.921], [-7.841, -6.931, -3.921], [-3.921, -6.931, -3.921], [-3.921, -1.386, -3.921], [-7.841, -1.386, -3.921], [-3.921, 0.0, -1.96], [0.0, 0.0, -1.96], [-3.921, -5.545, -1.96], [-7.841, -5.545, -1.96], [-5.881, -4.158, -1.96], [-1.96, -4.158, -1.96], [-5.881, -9.703, -1.96], [-9.802, -9.703, -1.96], [-5.881, -8.317, 0.0], [-9.802, -8.317, 0.0], [-1.96, -2.772, 0.0], [-5.881, -2.772, 0.0], [-3.921, -1.386, 0.0], [-7.841, -1.386, 0.0], [-3.921, -6.931, 0.0], [-7.841, -6.931, 0.0], [-3.921, -5.545, 1.96], [-7.841, -5.545, 1.96], [0.0, 0.0, 1.96], [-3.921, 0.0, 1.96], [-5.881, -9.703, 1.96], [-9.802, -9.703, 1.96], [-1.96, -4.158, 1.96], [-5.881, -4.158, 1.96], [-1.96, -2.772, 3.921], [-5.881, -2.772, 3.921], [-9.802, -8.317, 3.921], [-5.881, -8.317, 3.921], [-3.921, -6.931, 3.921], [-7.841, -6.931, 3.921], [-7.841, -1.386, 3.921], [-3.921, -1.386, 3.921], [-0.009, -0.038, 5.925], [-3.908, -0.012, 5.878], [-7.853, -5.53, 5.876], [-3.924, -5.512, 5.87], [-1.953, -4.125, 5.928], [-5.891, -4.137, 5.883], [-9.811, -9.741, 5.863], [-5.874, -9.721, 5.878], [-3.981, -6.984, 7.765], [-7.884, -6.962, 7.798], [-3.882, -1.374, 7.852], [-5.853, -2.741, 7.839], [-9.845, -8.326, 7.786], [-5.949, -8.351, 7.843], [-7.827, -1.364, 7.956], [-1.928, -2.773, 7.954], [-5.86, -4.252, 9.677], [-3.812, -5.647, 9.732], [-9.761, -9.678, 9.749], [-3.923, -0.016, 9.823], [-7.773, -5.677, 9.795], [-1.88, -4.229, 9.891], [-0.054, 0.027, 9.952], [-5.896, -9.584, 9.906], [-4.44, -1.582, 11.564], [-6.698, -2.903, 11.572], [-1.622, -0.723, 11.743], [-9.721, -8.283, 11.692], [-3.81, -6.831, 11.758], [-7.525, -6.784, 11.938], [-4.039, -4.137, 11.958], [-5.641, -8.407, 12.082], [-6.68, -0.164, 12.341], [-1.564, -4.096, 12.436], [-9.605, -6.429, 13.698], [-7.338, -4.742, 13.773], [-8.403, -9.512, 13.764], [-3.408, -1.126, 13.883], [-3.518, -8.474, 13.812], [-5.488, -2.79, 13.945], [-5.43, -10.303, 13.919], [-8.358, -1.981, 14.008], [-4.647, -5.621, 14.063], [-6.475, -7.503, 14.819], [-2.682, -3.81, 14.908], [-6.468, -0.076, 15.067], [-7.378, -10.206, 16.383], [-3.492, -6.489, 16.345], [-7.373, -2.836, 16.508], [-1.603, -1.016, 16.458], [-9.435, -8.41, 16.283], [-5.527, -4.72, 16.439], [-4.494, -1.903, 16.498], [-4.49, -9.293, 16.436], [-8.437, -5.616, 16.328], [-2.536, -3.783, 17.67], [-6.477, -0.067, 17.709], [-6.47, -7.444, 17.563], [-3.474, -1.012, 19.042], [-3.463, -8.41, 18.991], [-7.398, -4.732, 18.988], [-8.438, -1.916, 19.058], [-8.423, -9.277, 18.94], [-4.502, -5.626, 19.023], [-5.538, -2.82, 19.045], [-5.54, -10.189, 18.993], [-9.454, -6.481, 18.971], [-2.541, -3.783, 20.337], [-6.444, -0.06, 20.325], [-6.479, -7.448, 20.288], [-7.391, -10.209, 21.538], [-3.473, -6.48, 21.648], [-7.39, -2.814, 21.637], [-1.611, -1.027, 21.637], [-9.466, -8.403, 21.545], [-5.538, -4.738, 21.661], [-4.504, -1.937, 21.64], [-4.519, -9.291, 21.581], [-8.414, -5.61, 21.638], [-2.542, -3.78, 23.024], [-6.483, -0.064, 22.933], [-6.434, -7.424, 22.982]]}, "structure_relaxed_in_r2scan": {"lattice_angstrom": [[-7.841, 0.0, 0.0], [-3.921, -11.089, 0.0], [2.483, -0.971, 40.522]], "species": ["Sn", "Sn", "Ta", "Ta", "Ta", "Ta", "Sn", "Ta", "Ta", "Ta", "Ta", "Ta", "Ta", "Si", "Ta", "Ta", "Sn", "Ta", "Ta", "Ta", "Sn", "Ge", "Si", "Ge", "Si", "Ge", "Si", "Ge", "Si", "Ge", "Ge", "Si", "Si", "Ge", "Ge", "Si", "Ge", "Si", "Ge", "Si", "Ge", "Ge", "Si", "Si", "Ge", "Si", "Si", "Si", "Si", "Ge", "Ge", "Ge", "Ge", "Si", "Si", "Si", "Si", "Ge", "Ge", "Ge", "Ge", "Si", "Si", "Si", "Si", "Ge", "Ge", "Ge", "Ge", "Si", "Si", "Si", "Si", "Ge", "Ge", "Ge", "Ge", "Si", "Si", "Si", "Si", "Ge", "Ge", "Ge", "Ge", "Si", "Si", "Si", "Si", "Ge", "Ge", "Ge", "Ge", "Si", "Si", "Si", "Si", "Ge", "Ge", "Ge", "Ge", "Ge", "Ge", "Ge", "Si", "Si", "Si", "Ge", "Si", "Ge", "Si", "Ge", "Si", "Si", "Ge", "Si", "Ge", "Si", "Ge", "Ge", "Si", "Si", "Ge", "Ta", "Si", "Ta", "Si", "Ta", "Ta", "Sn", "Ta", "Ta", "Ta", "Ta", "Sn", "Ge", "Ta", "Ta", "Ta", "Ta", "Ta", "Ta", "Ta", "Ta", "Ta", "Sn", "Sn", "Sn", "Ta", "Ta", "Ta", "Ta", "Ta", "Ta", "Sn", "Sn", "Sn", "Ta", "Ta", "Ta", "Ta", "Ta", "Ta", "Ta", "Ta", "Ta", "Ta", "Ta", "Ta", "Sn", "Sn", "Sn", "Ta", "Ta", "Ta"], "cartesian_positions_angstrom": [[-3.021, -8.263, -16.448], [-3.034, -0.926, -16.296], [-5.969, -7.369, -16.35], [-5.941, 0.002, -16.345], [-7.983, -9.198, -16.33], [-4.064, -5.5, -16.294], [-6.96, -4.592, -16.262], [-7.964, -1.808, -16.264], [-2.013, -3.711, -16.253], [-4.94, -10.099, -14.839], [-9.008, -6.468, -14.738], [-5.081, -2.676, -14.728], [-10.059, -9.351, -13.945], [-6.956, -0.836, -14.025], [-4.044, -7.409, -13.905], [-4.154, 0.032, -13.795], [-6.936, -8.23, -13.797], [-1.895, -1.613, -13.69], [-7.897, -3.575, -13.693], [-5.944, -5.526, -13.662], [-3.122, -4.588, -13.728], [-5.977, -10.337, -12.245], [-9.756, -7.479, -12.181], [-8.066, -5.748, -12.086], [-5.902, -3.435, -11.988], [-4.068, -1.919, -12.101], [-8.604, -9.597, -11.713], [-7.755, -1.612, -11.746], [-1.91, -3.314, -11.741], [-4.228, -7.093, -11.328], [-5.0, -9.256, -10.205], [-7.442, -0.075, -9.836], [-7.854, -5.497, -9.692], [-5.892, -4.17, -9.678], [-2.01, -4.186, -9.561], [-3.963, -5.563, -9.561], [-9.121, -10.346, -9.447], [-5.797, -8.439, -7.966], [-4.113, -1.14, -7.935], [-9.681, -8.497, -7.883], [-7.901, -1.348, -7.842], [-7.773, -7.053, -7.896], [-5.93, -2.706, -7.811], [-2.116, -2.569, -7.845], [-3.835, -7.072, -7.753], [-7.839, -5.559, -5.945], [-3.893, -5.57, -5.871], [-3.936, 0.012, -5.851], [-0.001, 0.014, -5.869], [-9.795, -9.705, -5.834], [-5.886, -9.715, -5.909], [-5.866, -4.17, -5.898], [-1.98, -4.105, -5.926], [-5.881, -2.772, -3.921], [-1.96, -2.772, -3.921], [-5.881, -8.317, -3.921], [-9.802, -8.317, -3.921], [-7.841, -6.931, -3.921], [-3.921, -6.931, -3.921], [-3.921, -1.386, -3.921], [-7.841, -1.386, -3.921], [-3.921, 0.0, -1.96], [0.0, 0.0, -1.96], [-3.921, -5.545, -1.96], [-7.841, -5.545, -1.96], [-5.881, -4.158, -1.96], [-1.96, -4.158, -1.96], [-5.881, -9.703, -1.96], [-9.802, -9.703, -1.96], [-5.881, -8.317, 0.0], [-9.802, -8.317, 0.0], [-1.96, -2.772, 0.0], [-5.881, -2.772, 0.0], [-3.921, -1.386, 0.0], [-7.841, -1.386, 0.0], [-3.921, -6.931, 0.0], [-7.841, -6.931, 0.0], [-3.921, -5.545, 1.96], [-7.841, -5.545, 1.96], [0.0, 0.0, 1.96], [-3.921, 0.0, 1.96], [-5.881, -9.703, 1.96], [-9.802, -9.703, 1.96], [-1.96, -4.158, 1.96], [-5.881, -4.158, 1.96], [-1.96, -2.772, 3.921], [-5.881, -2.772, 3.921], [-9.802, -8.317, 3.921], [-5.881, -8.317, 3.921], [-3.921, -6.931, 3.921], [-7.841, -6.931, 3.921], [-7.841, -1.386, 3.921], [-3.921, -1.386, 3.921], [-0.005, -0.031, 5.914], [-3.909, -0.012, 5.878], [-7.85, -5.523, 5.867], [-3.925, -5.515, 5.865], [-1.955, -4.124, 5.928], [-5.889, -4.137, 5.877], [-9.811, -9.735, 5.863], [-5.877, -9.725, 5.874], [-4.009, -6.988, 7.753], [-7.873, -6.946, 7.786], [-3.875, -1.364, 7.858], [-5.832, -2.745, 7.827], [-9.842, -8.295, 7.767], [-5.965, -8.367, 7.843], [-7.808, -1.367, 7.936], [-1.921, -2.764, 7.946], [-5.843, -4.205, 9.704], [-3.806, -5.679, 9.726], [-9.784, -9.651, 9.732], [-3.955, -0.02, 9.842], [-7.744, -5.67, 9.788], [-1.888, -4.262, 9.847], [-0.042, 0.043, 9.91], [-5.91, -9.598, 9.921], [-4.42, -1.604, 11.574], [-6.708, -2.898, 11.617], [-1.46, -0.973, 11.722], [-9.645, -8.272, 11.693], [-3.735, -6.826, 11.737], [-7.517, -6.777, 11.939], [-4.009, -4.149, 11.951], [-5.616, -8.394, 12.07], [-6.608, -0.131, 12.318], [-1.503, -3.901, 12.339], [-9.643, -6.344, 13.686], [-7.314, -4.751, 13.755], [-8.33, -9.518, 13.772], [-3.356, -1.146, 13.88], [-3.465, -8.484, 13.796], [-5.464, -2.764, 13.942], [-5.388, -10.307, 13.873], [-8.272, -1.951, 14.072], [-4.608, -5.606, 14.075], [-6.472, -7.479, 14.772], [-2.636, -3.807, 14.876], [-6.402, -0.054, 15.043], [-7.35, -10.164, 16.406], [-3.447, -6.47, 16.356], [-7.319, -2.805, 16.546], [-1.577, -1.011, 16.475], [-9.405, -8.389, 16.276], [-5.511, -4.736, 16.446], [-4.455, -1.899, 16.489], [-4.459, -9.284, 16.418], [-8.393, -5.593, 16.33], [-2.502, -3.773, 17.656], [-6.444, -0.05, 17.709], [-6.441, -7.439, 17.567], [-3.463, -0.982, 19.035], [-3.444, -8.388, 18.991], [-7.389, -4.71, 19.0], [-8.417, -1.903, 19.067], [-8.409, -9.268, 18.96], [-4.473, -5.61, 19.024], [-5.514, -2.822, 19.037], [-5.521, -10.177, 18.99], [-9.426, -6.484, 18.956], [-2.525, -3.755, 20.332], [-6.443, -0.048, 20.331], [-6.462, -7.433, 20.284], [-7.364, -10.172, 21.568], [-3.45, -6.454, 21.645], [-7.356, -2.78, 21.648], [-1.61, -1.019, 21.641], [-9.462, -8.388, 21.558], [-5.533, -4.721, 21.648], [-4.483, -1.913, 21.623], [-4.494, -9.278, 21.588], [-8.403, -5.59, 21.621], [-2.512, -3.744, 23.022], [-6.43, -0.028, 22.95], [-6.401, -7.39, 22.991]]}}, {"contact_face": "(210)", "contact_strains_percent": [4.7, -0.6], "area_angstrom2": 65.2, "formula": "Ge39Si39Sn9Ta34", "electron_barrier_eV": 0.52, "hole_barrier_eV": 0.51, "interface_energy_J_per_m2": 0.62, "k_mesh": [6, 2, 1], "largest_force_eV_per_angstrom": 0.211, "relaxation_settled": true, "thickest_mixed_layer_angstrom": 1.8, "contact_atoms": 43, "contact_atoms_over_3.6_angstrom_from_the_semiconductors": 23, "structure_from_the_learned_potential": {"lattice_angstrom": [[0.0, 5.545, 0.0], [-11.762, 0.0, 0.0], [-1.23, 0.622, 37.536]], "species": ["Sn", "Ta", "Sn", "Ta", "Ta", "Ta", "Ta", "Ta", "Si", "Ta", "Si", "Ta", "Ge", "Ge", "Si", "Ge", "Ge", "Ge", "Si", "Si", "Si", "Ge", "Si", "Si", "Si", "Ge", "Ge", "Ge", "Si", "Si", "Si", "Ge", "Ge", "Ge", "Si", "Si", "Si", "Ge", "Ge", "Ge", "Si", "Si", "Si", "Ge", "Ge", "Ge", "Si", "Si", "Si", "Ge", "Ge", "Ge", "Si", "Si", "Si", "Ge", "Ge", "Ge", "Si", "Si", "Si", "Ge", "Ge", "Ge", "Si", "Si", "Si", "Ge", "Ge", "Ge", "Ge", "Si", "Si", "Ge", "Ge", "Si", "Si", "Ge", "Ge", "Si", "Si", "Ge", "Ta", "Ge", "Si", "Si", "Ge", "Si", "Ta", "Ge", "Ta", "Ta", "Ta", "Ta", "Ta", "Sn", "Ta", "Sn", "Ta", "Ta", "Ta", "Ta", "Sn", "Ta", "Ta", "Sn", "Ta", "Ta", "Ta", "Ta", "Sn", "Ta", "Ta", "Sn", "Ta", "Ta", "Ta", "Ta", "Sn", "Ta", "Ta"], "cartesian_positions_angstrom": [[-10.922, 5.426, -15.232], [-3.993, 5.332, -14.551], [-2.729, 2.543, -14.226], [-8.593, 3.984, -14.102], [-8.588, 1.251, -14.074], [-5.741, 2.791, -13.903], [-11.594, 2.7, -13.82], [-1.512, 5.359, -13.639], [-6.241, 0.234, -13.241], [-10.729, 5.522, -12.308], [-9.694, 2.628, -12.08], [-4.04, 1.288, -11.968], [-3.658, 4.045, -11.97], [-8.081, 4.93, -11.813], [-1.151, 1.501, -11.82], [-0.984, 3.885, -11.524], [-5.794, 1.544, -9.968], [-9.723, 1.504, -9.869], [-11.75, 5.493, -9.873], [-4.001, 5.373, -9.803], [-7.735, 0.198, -9.671], [-2.068, 1.216, -9.603], [-5.874, 2.722, -7.876], [-9.808, 2.804, -7.866], [-1.941, 2.798, -7.839], [-7.809, 4.157, -7.861], [-11.734, 4.184, -7.848], [-3.947, 4.1, -7.793], [0.004, 0.01, -5.884], [-7.841, -0.015, -5.886], [-3.918, 0.014, -5.882], [-1.952, 1.399, -5.881], [-9.791, 1.392, -5.9], [-5.888, 1.378, -5.885], [-9.802, 2.772, -3.921], [-5.881, 2.772, -3.921], [-1.96, 2.772, -3.921], [0.0, 4.158, -3.921], [-7.841, 4.158, -3.921], [-3.921, 4.158, -3.921], [-7.841, 0.0, -1.96], [-3.921, 0.0, -1.96], [0.0, 0.0, -1.96], [-9.802, 1.386, -1.96], [-5.881, 1.386, -1.96], [-1.96, 1.386, -1.96], [-5.881, 2.772, 0.0], [-1.96, 2.772, 0.0], [-9.802, 2.772, 0.0], [-7.841, 4.158, 0.0], [-3.921, 4.158, 0.0], [0.0, 4.158, 0.0], [-3.921, 0.0, 1.96], [0.0, 0.0, 1.96], [-7.841, 0.0, 1.96], [-5.881, 1.386, 1.96], [-1.96, 1.386, 1.96], [-9.802, 1.386, 1.96], [-1.96, 2.772, 3.921], [-9.802, 2.772, 3.921], [-5.881, 2.772, 3.921], [-3.921, 4.158, 3.921], [0.0, 4.158, 3.921], [-7.841, 4.158, 3.921], [0.02, -0.011, 5.881], [-7.867, -0.009, 5.894], [-3.924, 0.014, 5.876], [-1.961, 1.377, 5.883], [-9.794, 1.394, 5.918], [-5.892, 1.384, 5.88], [-11.722, 4.045, 7.768], [-5.896, 2.902, 7.75], [-1.995, 2.819, 7.806], [-7.893, 4.18, 7.879], [-3.91, 4.24, 7.875], [-9.773, 2.664, 7.984], [-0.033, 5.427, 9.655], [-6.031, 1.573, 9.643], [-1.86, 1.424, 9.712], [-3.936, 0.17, 9.809], [-7.756, 5.41, 9.939], [-9.778, 1.16, 9.969], [-5.76, 5.481, 11.606], [-1.006, 4.612, 11.676], [-0.945, 2.248, 11.806], [-6.357, 2.872, 12.02], [-3.933, 3.317, 12.052], [-10.209, 1.698, 12.316], [-3.092, 0.574, 12.381], [-7.576, 0.315, 13.384], [-0.535, 0.646, 13.715], [-2.125, 3.333, 14.013], [-8.015, 3.105, 14.018], [-5.235, 1.735, 14.162], [-5.166, 4.531, 14.202], [-10.93, 3.574, 14.178], [-9.847, 0.678, 14.757], [-2.857, 0.514, 15.334], [-7.494, 0.451, 15.989], [-3.376, 3.274, 16.41], [-0.425, 1.939, 16.395], [-0.492, 4.711, 16.473], [-6.325, 3.202, 16.515], [-9.232, 3.233, 16.469], [-5.155, 0.439, 17.081], [-9.888, 0.486, 17.662], [-2.791, 0.478, 18.258], [-10.454, 3.265, 18.793], [-7.513, 1.859, 18.823], [-7.509, 4.631, 18.836], [-1.615, 3.255, 18.79], [-4.554, 3.261, 18.85], [-0.472, 0.477, 19.399], [-5.155, 0.496, 20.018], [-9.855, 0.464, 20.575], [-5.823, 3.27, 21.171], [-2.755, 1.827, 21.103], [-2.766, 4.651, 21.14], [-8.71, 3.224, 21.124], [-11.651, 3.266, 21.221], [-7.539, 0.45, 21.742]]}, "structure_relaxed_in_r2scan": {"lattice_angstrom": [[0.0, 5.545, 0.0], [-11.762, 0.0, 0.0], [-1.203, 0.654, 37.5]], "species": ["Sn", "Ta", "Sn", "Ta", "Ta", "Ta", "Ta", "Ta", "Si", "Ta", "Si", "Ta", "Ge", "Ge", "Si", "Ge", "Ge", "Ge", "Si", "Si", "Si", "Ge", "Si", "Si", "Si", "Ge", "Ge", "Ge", "Si", "Si", "Si", "Ge", "Ge", "Ge", "Si", "Si", "Si", "Ge", "Ge", "Ge", "Si", "Si", "Si", "Ge", "Ge", "Ge", "Si", "Si", "Si", "Ge", "Ge", "Ge", "Si", "Si", "Si", "Ge", "Ge", "Ge", "Si", "Si", "Si", "Ge", "Ge", "Ge", "Si", "Si", "Si", "Ge", "Ge", "Ge", "Ge", "Si", "Si", "Ge", "Ge", "Si", "Si", "Ge", "Ge", "Si", "Si", "Ge", "Ta", "Ge", "Si", "Si", "Ge", "Si", "Ta", "Ge", "Ta", "Ta", "Ta", "Ta", "Ta", "Sn", "Ta", "Sn", "Ta", "Ta", "Ta", "Ta", "Sn", "Ta", "Ta", "Sn", "Ta", "Ta", "Ta", "Ta", "Sn", "Ta", "Ta", "Sn", "Ta", "Ta", "Ta", "Ta", "Sn", "Ta", "Ta"], "cartesian_positions_angstrom": [[-10.887, 5.435, -15.201], [-3.947, 5.354, -14.486], [-2.669, 2.572, -14.21], [-8.564, 4.005, -14.13], [-8.56, 1.269, -14.07], [-5.672, 2.866, -13.817], [-11.519, 2.679, -13.788], [-1.462, 5.408, -13.574], [-6.22, 0.269, -13.25], [-10.67, 5.647, -12.225], [-9.631, 2.772, -12.036], [-3.954, 1.336, -11.924], [-3.66, 4.065, -11.981], [-7.993, 4.912, -11.815], [-1.16, 1.537, -11.724], [-0.901, 3.907, -11.51], [-5.803, 1.58, -9.972], [-9.678, 1.515, -9.916], [-11.812, 5.469, -9.843], [-4.074, 5.352, -9.797], [-7.704, 0.194, -9.66], [-2.135, 1.204, -9.568], [-5.876, 2.718, -7.861], [-9.834, 2.781, -7.871], [-1.966, 2.801, -7.814], [-7.83, 4.137, -7.865], [-11.749, 4.174, -7.83], [-3.963, 4.111, -7.776], [0.0, 0.01, -5.874], [-7.849, -0.027, -5.889], [-3.929, 0.025, -5.872], [-1.96, 1.395, -5.871], [-9.794, 1.386, -5.901], [-5.905, 1.378, -5.877], [-9.802, 2.772, -3.921], [-5.881, 2.772, -3.921], [-1.96, 2.772, -3.921], [0.0, 4.158, -3.921], [-7.841, 4.158, -3.921], [-3.921, 4.158, -3.921], [-7.841, 0.0, -1.96], [-3.921, 0.0, -1.96], [0.0, 0.0, -1.96], [-9.802, 1.386, -1.96], [-5.881, 1.386, -1.96], [-1.96, 1.386, -1.96], [-5.881, 2.772, 0.0], [-1.96, 2.772, 0.0], [-9.802, 2.772, 0.0], [-7.841, 4.158, 0.0], [-3.921, 4.158, 0.0], [0.0, 4.158, 0.0], [-3.921, 0.0, 1.96], [0.0, 0.0, 1.96], [-7.841, 0.0, 1.96], [-5.881, 1.386, 1.96], [-1.96, 1.386, 1.96], [-9.802, 1.386, 1.96], [-1.96, 2.772, 3.921], [-9.802, 2.772, 3.921], [-5.881, 2.772, 3.921], [-3.921, 4.158, 3.921], [0.0, 4.158, 3.921], [-7.841, 4.158, 3.921], [-0.01, -0.007, 5.873], [-7.878, -0.01, 5.878], [-3.944, 0.013, 5.877], [-1.986, 1.388, 5.89], [-9.818, 1.378, 5.899], [-5.906, 1.383, 5.879], [-11.752, 4.072, 7.767], [-5.922, 2.859, 7.775], [-2.021, 2.838, 7.811], [-7.922, 4.153, 7.836], [-3.949, 4.243, 7.884], [-9.816, 2.677, 7.928], [-0.072, 5.476, 9.644], [-6.096, 1.5, 9.679], [-1.927, 1.434, 9.72], [-3.994, 0.176, 9.81], [-7.861, 5.392, 9.87], [-9.813, 1.218, 9.913], [-5.854, 5.157, 11.521], [-1.034, 4.611, 11.661], [-0.941, 2.233, 11.792], [-6.309, 2.617, 11.942], [-3.93, 3.255, 12.089], [-10.226, 1.69, 12.282], [-3.13, 0.582, 12.327], [-7.454, 0.328, 13.344], [-0.455, 0.61, 13.71], [-2.102, 3.366, 13.98], [-7.915, 3.136, 13.983], [-5.112, 1.77, 14.206], [-5.063, 4.564, 14.222], [-10.885, 3.521, 14.148], [-9.731, 0.648, 14.685], [-2.756, 0.519, 15.325], [-7.404, 0.505, 15.962], [-3.297, 3.268, 16.416], [-0.346, 1.96, 16.409], [-0.394, 4.743, 16.461], [-6.243, 3.251, 16.509], [-9.126, 3.324, 16.423], [-5.068, 0.492, 17.066], [-9.78, 0.53, 17.641], [-2.688, 0.533, 18.241], [-10.374, 3.288, 18.772], [-7.41, 1.9, 18.807], [-7.406, 4.683, 18.822], [-1.53, 3.306, 18.782], [-4.477, 3.307, 18.853], [-0.38, 0.53, 19.365], [-5.046, 0.537, 20.007], [-9.765, 0.522, 20.568], [-5.736, 3.307, 21.173], [-2.658, 1.895, 21.114], [-2.676, 4.693, 21.144], [-8.612, 3.274, 21.098], [-11.557, 3.322, 21.212], [-7.434, 0.515, 21.676]]}}, {"contact_face": "(110)", "contact_strains_percent": [4.7, 4.7], "area_angstrom2": 43.5, "formula": "Ge24Si26Sn6Ta22", "electron_barrier_eV": 0.65, "hole_barrier_eV": 0.39, "interface_energy_J_per_m2": 0.41, "k_mesh": [6, 4, 1], "largest_force_eV_per_angstrom": 0.088, "relaxation_settled": true, "thickest_mixed_layer_angstrom": 0.1, "contact_atoms": 28, "contact_atoms_over_3.6_angstrom_from_the_semiconductors": 16, "structure_from_the_learned_potential": {"lattice_angstrom": [[0.0, 5.545, 0.0], [-7.841, 0.0, 0.0], [1.608, 0.666, 36.393]], "species": ["Sn", "Sn", "Ta", "Ta", "Ta", "Ta", "Si", "Ta", "Ge", "Si", "Si", "Ge", "Si", "Ge", "Ge", "Si", "Ge", "Si", "Si", "Si", "Ge", "Ge", "Si", "Si", "Ge", "Ge", "Si", "Si", "Ge", "Ge", "Si", "Si", "Ge", "Ge", "Si", "Si", "Ge", "Ge", "Si", "Si", "Ge", "Ge", "Si", "Si", "Ge", "Ge", "Ge", "Ge", "Si", "Si", "Ge", "Si", "Si", "Ge", "Si", "Si", "Ta", "Ge", "Ta", "Ta", "Ta", "Ta", "Sn", "Sn", "Ta", "Ta", "Ta", "Ta", "Ta", "Ta", "Sn", "Sn", "Ta", "Ta", "Ta", "Ta", "Ta", "Ta"], "cartesian_positions_angstrom": [[-1.696, 3.082, -14.602], [-5.54, 0.35, -14.56], [-0.543, 0.299, -13.798], [-6.713, 3.105, -13.532], [-3.607, 4.457, -12.764], [-3.439, 1.649, -12.667], [-0.671, 1.841, -11.83], [-6.257, 0.233, -11.765], [-0.946, 4.229, -11.749], [-5.349, 3.078, -11.375], [-3.932, 5.393, -10.267], [-2.052, 1.378, -9.833], [-0.101, 5.455, -9.788], [-5.749, 1.462, -9.585], [-3.899, 4.228, -8.003], [-1.994, 2.782, -7.898], [0.002, 4.111, -7.817], [-5.822, 2.813, -7.691], [-3.899, -0.032, -5.939], [-0.02, -0.004, -5.885], [-5.862, 1.339, -5.823], [-1.976, 1.403, -5.908], [-1.96, 2.772, -3.921], [-5.881, 2.772, -3.921], [-3.921, 4.158, -3.921], [0.0, 4.158, -3.921], [0.0, 0.0, -1.96], [-3.921, 0.0, -1.96], [-1.96, 1.386, -1.96], [-5.881, 1.386, -1.96], [-5.881, 2.772, 0.0], [-1.96, 2.772, 0.0], [0.0, 4.158, 0.0], [-3.921, 4.158, 0.0], [-3.921, 0.0, 1.96], [0.0, 0.0, 1.96], [-5.881, 1.386, 1.96], [-1.96, 1.386, 1.96], [-1.96, 2.772, 3.921], [-5.881, 2.772, 3.921], [-3.921, 4.158, 3.921], [0.0, 4.158, 3.921], [0.012, -0.011, 5.894], [-3.941, 0.03, 5.848], [-1.954, 1.382, 5.877], [-5.892, 1.411, 5.928], [-3.958, 4.14, 7.756], [-7.806, 4.128, 7.85], [-1.965, 2.811, 7.808], [-5.882, 2.71, 7.982], [-1.922, 1.387, 9.7], [-4.014, 5.469, 9.722], [-7.839, 5.521, 9.776], [-5.946, 1.47, 10.123], [-4.304, 3.893, 11.527], [-1.192, 2.348, 11.851], [-3.646, 1.216, 11.892], [-0.463, 4.591, 11.938], [-6.142, 2.391, 12.783], [-5.964, 5.15, 13.143], [-2.888, 3.749, 13.636], [-1.214, 0.84, 13.862], [-4.025, 1.059, 14.741], [-0.094, 3.628, 14.799], [-4.994, 3.801, 15.482], [-6.925, 0.919, 15.516], [-2.074, 2.332, 16.492], [-2.043, 5.136, 16.461], [-6.858, 3.753, 17.492], [-5.024, 0.97, 17.444], [-3.994, 3.758, 18.278], [-0.079, 0.972, 18.285], [-1.143, 3.742, 19.072], [-2.972, 0.978, 19.109], [-5.939, 2.358, 20.069], [-5.937, 5.14, 20.078], [-2.987, 3.77, 21.074], [-1.1, 0.985, 21.043]]}, "structure_relaxed_in_r2scan": {"lattice_angstrom": [[0.0, 5.545, 0.0], [-7.841, 0.0, 0.0], [1.94, 0.571, 36.55]], "species": ["Sn", "Sn", "Ta", "Ta", "Ta", "Ta", "Si", "Ta", "Ge", "Si", "Si", "Ge", "Si", "Ge", "Ge", "Si", "Ge", "Si", "Si", "Si", "Ge", "Ge", "Si", "Si", "Ge", "Ge", "Si", "Si", "Ge", "Ge", "Si", "Si", "Ge", "Ge", "Si", "Si", "Ge", "Ge", "Si", "Si", "Ge", "Ge", "Si", "Si", "Ge", "Ge", "Ge", "Ge", "Si", "Si", "Ge", "Si", "Si", "Ge", "Si", "Si", "Ta", "Ge", "Ta", "Ta", "Ta", "Ta", "Sn", "Sn", "Ta", "Ta", "Ta", "Ta", "Ta", "Ta", "Sn", "Sn", "Ta", "Ta", "Ta", "Ta", "Ta", "Ta"], "cartesian_positions_angstrom": [[-1.926, 3.273, -14.784], [-5.835, 0.322, -14.703], [-0.813, 0.531, -13.84], [-6.994, 3.074, -13.591], [-3.704, 4.539, -12.732], [-3.862, 1.746, -13.098], [-1.543, 2.241, -11.969], [-6.211, 0.119, -11.869], [-0.866, 4.498, -11.813], [-5.534, 3.04, -11.498], [-3.904, 5.44, -10.186], [-1.985, 1.4, -9.76], [-0.056, 5.513, -9.734], [-5.819, 1.469, -9.674], [-3.909, 4.238, -7.997], [-1.988, 2.795, -7.838], [0.012, 4.121, -7.812], [-5.833, 2.805, -7.73], [-3.906, -0.016, -5.924], [-0.001, 0.012, -5.875], [-5.859, 1.364, -5.842], [-1.97, 1.402, -5.89], [-1.96, 2.772, -3.921], [-5.881, 2.772, -3.921], [-3.921, 4.158, -3.921], [0.0, 4.158, -3.921], [0.0, 0.0, -1.96], [-3.921, 0.0, -1.96], [-1.96, 1.386, -1.96], [-5.881, 1.386, -1.96], [-5.881, 2.772, 0.0], [-1.96, 2.772, 0.0], [0.0, 4.158, 0.0], [-3.921, 4.158, 0.0], [-3.921, 0.0, 1.96], [0.0, 0.0, 1.96], [-5.881, 1.386, 1.96], [-1.96, 1.386, 1.96], [-1.96, 2.772, 3.921], [-5.881, 2.772, 3.921], [-3.921, 4.158, 3.921], [0.0, 4.158, 3.921], [0.016, -0.01, 5.886], [-3.936, 0.029, 5.841], [-1.954, 1.38, 5.879], [-5.888, 1.409, 5.925], [-3.954, 4.146, 7.744], [-7.813, 4.123, 7.826], [-1.974, 2.808, 7.812], [-5.875, 2.711, 7.976], [-1.908, 1.404, 9.725], [-4.004, 5.435, 9.742], [-7.834, 5.523, 9.745], [-5.917, 1.466, 10.124], [-4.282, 3.915, 11.508], [-1.159, 2.376, 11.888], [-3.604, 1.266, 11.908], [-0.4, 4.607, 11.908], [-6.109, 2.379, 12.773], [-5.949, 5.168, 13.13], [-2.823, 3.801, 13.595], [-1.148, 0.812, 13.86], [-3.968, 1.023, 14.737], [-0.055, 3.611, 14.808], [-4.943, 3.784, 15.496], [-6.884, 0.881, 15.541], [-2.008, 2.317, 16.49], [-1.984, 5.117, 16.49], [-6.807, 3.76, 17.461], [-4.954, 0.924, 17.457], [-3.94, 3.725, 18.283], [-0.011, 0.961, 18.293], [-1.074, 3.711, 19.106], [-2.92, 0.98, 19.119], [-5.881, 2.347, 20.091], [-5.864, 5.145, 20.099], [-2.943, 3.674, 21.07], [-0.994, 1.04, 21.034]]}}, {"contact_face": "(100)", "contact_strains_percent": [4.7, -1.2], "area_angstrom2": 87.0, "formula": "Ge55Si53Sn21Ta60", "electron_barrier_eV": 0.59, "hole_barrier_eV": 0.45, "interface_energy_J_per_m2": 0.71, "k_mesh": [6, 2, 1], "largest_force_eV_per_angstrom": 0.07, "relaxation_settled": true, "thickest_mixed_layer_angstrom": 0.0, "contact_atoms": 81, "contact_atoms_over_3.6_angstrom_from_the_semiconductors": 57, "structure_from_the_learned_potential": {"lattice_angstrom": [[0.0, 5.545, 0.0], [-15.682, 0.0, 0.0], [0.813, -0.01, 43.45]], "species": ["Sn", "Ta", "Ta", "Ta", "Ta", "Sn", "Sn", "Ta", "Ta", "Ta", "Ta", "Ta", "Ta", "Ta", "Ta", "Ta", "Sn", "Sn", "Sn", "Ta", "Ta", "Ge", "Si", "Ge", "Si", "Si", "Si", "Ge", "Si", "Ge", "Ge", "Ge", "Ge", "Ge", "Ge", "Si", "Si", "Si", "Si", "Si", "Si", "Si", "Ge", "Si", "Ge", "Ge", "Ge", "Si", "Si", "Si", "Si", "Ge", "Ge", "Ge", "Ge", "Si", "Si", "Si", "Si", "Ge", "Ge", "Ge", "Ge", "Si", "Si", "Si", "Si", "Ge", "Ge", "Ge", "Ge", "Si", "Si", "Si", "Si", "Ge", "Ge", "Ge", "Ge", "Si", "Si", "Si", "Si", "Ge", "Ge", "Ge", "Ge", "Si", "Si", "Si", "Si", "Ge", "Ge", "Ge", "Ge", "Si", "Si", "Si", "Si", "Ge", "Ge", "Ge", "Ge", "Ge", "Ge", "Si", "Ge", "Ge", "Si", "Si", "Si", "Si", "Si", "Si", "Ge", "Si", "Ge", "Ge", "Ge", "Ge", "Ge", "Ge", "Ge", "Si", "Si", "Ge", "Si", "Ge", "Si", "Ta", "Ta", "Sn", "Sn", "Sn", "Ta", "Ta", "Ta", "Ta", "Ta", "Ta", "Ta", "Ta", "Ta", "Sn", "Sn", "Ta", "Ta", "Ta", "Ta", "Sn", "Ta", "Ta", "Ta", "Ta", "Ta", "Ta", "Ta", "Ta", "Ta", "Sn", "Sn", "Sn", "Ta", "Ta", "Ta", "Sn", "Sn", "Sn", "Ta", "Ta", "Ta", "Ta", "Ta", "Ta", "Ta", "Ta", "Ta", "Ta", "Ta", "Ta", "Ta", "Ta", "Ta", "Sn", "Sn", "Sn", "Ta", "Ta", "Ta"], "cartesian_positions_angstrom": [[-1.037, 2.049, -16.583], [-2.33, 4.832, -16.549], [-12.788, 4.779, -16.524], [-15.448, 4.83, -16.53], [-10.232, 4.779, -16.494], [-11.501, 1.984, -16.477], [-6.297, 2.022, -16.474], [-5.0, 4.812, -16.496], [-7.567, 4.804, -16.46], [-3.656, 2.12, -14.998], [-14.118, 2.109, -14.956], [-8.91, 2.13, -14.914], [-1.136, 3.515, -14.116], [-1.086, 0.7, -14.033], [-6.219, 3.512, -13.988], [-11.542, 3.468, -13.985], [-3.606, 4.923, -14.001], [-8.95, 4.926, -13.937], [-14.124, 4.898, -13.957], [-11.555, 0.672, -13.866], [-6.22, 0.7, -13.85], [-15.343, 2.174, -12.4], [-2.491, 2.08, -12.31], [-7.784, 2.137, -12.318], [-10.158, 2.07, -12.196], [-12.971, 2.077, -12.205], [-4.866, 2.201, -12.112], [-0.373, 4.6, -11.896], [-5.043, 4.621, -11.752], [-11.584, 4.361, -11.66], [-7.452, 4.586, -11.684], [-2.036, 1.4, -9.969], [-13.568, 1.33, -9.882], [-9.885, 1.398, -9.819], [-5.781, 1.6, -9.792], [-15.679, 5.646, -9.826], [-4.016, 5.528, -9.784], [-7.782, 0.234, -9.679], [-11.701, 5.42, -9.592], [-1.986, 2.752, -7.947], [-13.729, 2.728, -7.907], [-9.772, 2.777, -7.854], [-0.006, 4.136, -7.926], [-5.867, 2.853, -7.796], [-7.833, 4.213, -7.835], [-3.903, 4.173, -7.82], [-11.762, 4.06, -7.694], [-11.768, 0.023, -5.849], [-7.836, 0.009, -5.861], [-3.899, 0.027, -5.878], [-0.013, -0.039, -5.92], [-13.753, 1.374, -5.903], [-9.783, 1.387, -5.885], [-5.874, 1.395, -5.884], [-1.94, 1.407, -5.922], [-9.802, 2.772, -3.921], [-5.881, 2.772, -3.921], [-1.96, 2.772, -3.921], [-13.722, 2.772, -3.921], [-11.762, 4.158, -3.921], [-7.841, 4.158, -3.921], [-3.921, 4.158, -3.921], [0.0, 4.158, -3.921], [-7.841, 0.0, -1.96], [-3.921, 0.0, -1.96], [0.0, 0.0, -1.96], [-11.762, 0.0, -1.96], [-9.802, 1.386, -1.96], [-5.881, 1.386, -1.96], [-1.96, 1.386, -1.96], [-13.722, 1.386, -1.96], [-5.881, 2.772, 0.0], [-1.96, 2.772, 0.0], [-13.722, 2.772, 0.0], [-9.802, 2.772, 0.0], [-7.841, 4.158, 0.0], [-3.921, 4.158, 0.0], [0.0, 4.158, 0.0], [-11.762, 4.158, 0.0], [-3.921, 0.0, 1.96], [0.0, 0.0, 1.96], [-11.762, 0.0, 1.96], [-7.841, 0.0, 1.96], [-5.881, 1.386, 1.96], [-1.96, 1.386, 1.96], [-13.722, 1.386, 1.96], [-9.802, 1.386, 1.96], [-1.96, 2.772, 3.921], [-13.722, 2.772, 3.921], [-9.802, 2.772, 3.921], [-5.881, 2.772, 3.921], [-3.921, 4.158, 3.921], [0.0, 4.158, 3.921], [-11.762, 4.158, 3.921], [-7.841, 4.158, 3.921], [0.006, 0.016, 5.856], [-11.762, -0.038, 5.919], [-7.863, 0.031, 5.867], [-3.92, 0.009, 5.864], [-1.972, 1.39, 5.892], [-13.697, 1.378, 5.908], [-9.828, 1.4, 5.91], [-5.879, 1.392, 5.882], [-15.677, 4.063, 7.715], [-7.862, 4.153, 7.788], [-5.882, 2.854, 7.791], [-3.916, 4.213, 7.84], [-11.773, 4.135, 7.921], [-1.983, 2.773, 7.868], [-9.798, 2.754, 7.919], [-13.721, 2.713, 7.926], [-0.045, 5.419, 9.621], [-7.765, 5.567, 9.694], [-3.963, 0.215, 9.699], [-5.957, 1.589, 9.778], [-11.776, 5.607, 9.85], [-1.865, 1.396, 9.837], [-9.76, 1.376, 9.903], [-13.86, 1.33, 9.925], [-6.773, 4.624, 11.708], [-0.169, 4.362, 11.69], [-4.3, 4.597, 11.724], [-11.398, 4.574, 11.932], [-6.828, 2.131, 12.106], [-1.591, 2.048, 12.222], [-9.264, 2.052, 12.266], [-14.407, 2.062, 12.267], [-3.96, 2.13, 12.362], [-12.093, 2.198, 12.519], [-0.199, 0.654, 13.89], [-5.526, 0.689, 13.898], [-13.315, 4.878, 13.984], [-2.796, 4.909, 13.98], [-8.157, 4.911, 14.049], [-0.212, 3.448, 14.001], [-5.54, 3.492, 14.018], [-10.694, 0.682, 14.062], [-10.634, 3.489, 14.16], [-13.301, 2.085, 14.966], [-2.848, 2.115, 14.949], [-8.086, 2.11, 15.091], [-6.747, 4.795, 16.538], [-4.181, 4.796, 16.497], [-0.246, 1.968, 16.503], [-5.446, 2.011, 16.517], [-11.989, 4.805, 16.562], [-14.643, 4.764, 16.554], [-1.517, 4.758, 16.535], [-9.423, 4.808, 16.593], [-10.707, 2.021, 16.623], [-2.852, 2.046, 17.756], [-13.336, 2.046, 17.793], [-8.058, 2.047, 17.804], [-0.246, 0.65, 19.104], [-10.7, 0.653, 19.173], [-5.463, 0.664, 19.12], [-0.248, 3.423, 19.079], [-10.7, 3.436, 19.168], [-5.465, 3.425, 19.109], [-2.862, 4.821, 19.115], [-13.316, 4.821, 19.148], [-8.074, 4.822, 19.165], [-2.868, 2.044, 20.378], [-13.301, 2.043, 20.403], [-8.082, 2.046, 20.42], [-0.248, 2.052, 21.708], [-10.692, 2.05, 21.777], [-5.469, 2.052, 21.748], [-1.536, 4.816, 21.725], [-11.984, 4.814, 21.744], [-6.757, 4.817, 21.766], [-4.179, 4.821, 21.726], [-14.636, 4.82, 21.74], [-9.401, 4.818, 21.767], [-2.855, 2.048, 23.076], [-13.322, 2.045, 23.082], [-8.074, 2.042, 23.115], [-0.247, 0.66, 24.319], [-10.694, 0.651, 24.378], [-5.476, 0.666, 24.375], [-0.249, 3.442, 24.32], [-10.697, 3.426, 24.4], [-5.476, 3.428, 24.385], [-2.87, 4.826, 24.329], [-13.312, 4.825, 24.335], [-8.081, 4.822, 24.376], [-2.874, 2.056, 25.69], [-13.283, 2.053, 25.69], [-8.08, 2.05, 25.732]]}, "structure_relaxed_in_r2scan": {"lattice_angstrom": [[0.0, 5.545, 0.0], [-15.682, 0.0, 0.0], [0.852, -0.004, 43.518]], "species": ["Sn", "Ta", "Ta", "Ta", "Ta", "Sn", "Sn", "Ta", "Ta", "Ta", "Ta", "Ta", "Ta", "Ta", "Ta", "Ta", "Sn", "Sn", "Sn", "Ta", "Ta", "Ge", "Si", "Ge", "Si", "Si", "Si", "Ge", "Si", "Ge", "Ge", "Ge", "Ge", "Ge", "Ge", "Si", "Si", "Si", "Si", "Si", "Si", "Si", "Ge", "Si", "Ge", "Ge", "Ge", "Si", "Si", "Si", "Si", "Ge", "Ge", "Ge", "Ge", "Si", "Si", "Si", "Si", "Ge", "Ge", "Ge", "Ge", "Si", "Si", "Si", "Si", "Ge", "Ge", "Ge", "Ge", "Si", "Si", "Si", "Si", "Ge", "Ge", "Ge", "Ge", "Si", "Si", "Si", "Si", "Ge", "Ge", "Ge", "Ge", "Si", "Si", "Si", "Si", "Ge", "Ge", "Ge", "Ge", "Si", "Si", "Si", "Si", "Ge", "Ge", "Ge", "Ge", "Ge", "Ge", "Si", "Ge", "Ge", "Si", "Si", "Si", "Si", "Si", "Si", "Ge", "Si", "Ge", "Ge", "Ge", "Ge", "Ge", "Ge", "Ge", "Si", "Si", "Ge", "Si", "Ge", "Si", "Ta", "Ta", "Sn", "Sn", "Sn", "Ta", "Ta", "Ta", "Ta", "Ta", "Ta", "Ta", "Ta", "Ta", "Sn", "Sn", "Ta", "Ta", "Ta", "Ta", "Sn", "Ta", "Ta", "Ta", "Ta", "Ta", "Ta", "Ta", "Ta", "Ta", "Sn", "Sn", "Sn", "Ta", "Ta", "Ta", "Sn", "Sn", "Sn", "Ta", "Ta", "Ta", "Ta", "Ta", "Ta", "Ta", "Ta", "Ta", "Ta", "Ta", "Ta", "Ta", "Ta", "Ta", "Sn", "Sn", "Sn", "Ta", "Ta", "Ta"], "cartesian_positions_angstrom": [[-1.097, 2.073, -16.587], [-2.377, 4.865, -16.629], [-12.833, 4.785, -16.53], [-15.489, 4.822, -16.538], [-10.254, 4.738, -16.522], [-11.534, 1.98, -16.505], [-6.322, 2.081, -16.505], [-5.029, 4.832, -16.536], [-7.598, 4.876, -16.497], [-3.684, 2.164, -15.055], [-14.119, 2.106, -15.005], [-8.953, 2.157, -14.931], [-1.159, 3.522, -14.076], [-1.132, 0.726, -14.041], [-6.249, 3.531, -13.981], [-11.559, 3.421, -13.96], [-3.624, 4.95, -14.034], [-8.975, 4.948, -13.974], [-14.169, 4.902, -14.006], [-11.572, 0.652, -13.87], [-6.244, 0.782, -13.903], [-15.316, 2.164, -12.456], [-2.51, 2.096, -12.274], [-7.825, 2.171, -12.332], [-10.197, 2.042, -12.148], [-12.981, 2.03, -12.13], [-4.877, 2.189, -12.096], [-0.467, 4.711, -11.908], [-4.997, 4.671, -11.793], [-11.674, 4.35, -11.65], [-7.46, 4.685, -11.763], [-2.024, 1.42, -9.954], [-13.542, 1.324, -9.822], [-9.912, 1.375, -9.8], [-5.803, 1.625, -9.793], [-15.666, 5.651, -9.809], [-4.029, 5.56, -9.769], [-7.788, 0.234, -9.696], [-11.713, 5.392, -9.546], [-1.994, 2.762, -7.923], [-13.732, 2.729, -7.863], [-9.774, 2.764, -7.836], [-0.01, 4.144, -7.915], [-5.877, 2.86, -7.789], [-7.843, 4.219, -7.849], [-3.914, 4.185, -7.82], [-11.759, 4.039, -7.663], [-11.764, 0.02, -5.842], [-7.835, 0.003, -5.863], [-3.905, 0.033, -5.876], [-0.018, -0.038, -5.91], [-13.756, 1.363, -5.886], [-9.778, 1.38, -5.875], [-5.884, 1.4, -5.883], [-1.944, 1.409, -5.914], [-9.802, 2.772, -3.921], [-5.881, 2.772, -3.921], [-1.96, 2.772, -3.921], [-13.722, 2.772, -3.921], [-11.762, 4.158, -3.921], [-7.841, 4.158, -3.921], [-3.921, 4.158, -3.921], [0.0, 4.158, -3.921], [-7.841, 0.0, -1.96], [-3.921, 0.0, -1.96], [0.0, 0.0, -1.96], [-11.762, 0.0, -1.96], [-9.802, 1.386, -1.96], [-5.881, 1.386, -1.96], [-1.96, 1.386, -1.96], [-13.722, 1.386, -1.96], [-5.881, 2.772, 0.0], [-1.96, 2.772, 0.0], [-13.722, 2.772, 0.0], [-9.802, 2.772, 0.0], [-7.841, 4.158, 0.0], [-3.921, 4.158, 0.0], [0.0, 4.158, 0.0], [-11.762, 4.158, 0.0], [-3.921, 0.0, 1.96], [0.0, 0.0, 1.96], [-11.762, 0.0, 1.96], [-7.841, 0.0, 1.96], [-5.881, 1.386, 1.96], [-1.96, 1.386, 1.96], [-13.722, 1.386, 1.96], [-9.802, 1.386, 1.96], [-1.96, 2.772, 3.921], [-13.722, 2.772, 3.921], [-9.802, 2.772, 3.921], [-5.881, 2.772, 3.921], [-3.921, 4.158, 3.921], [0.0, 4.158, 3.921], [-11.762, 4.158, 3.921], [-7.841, 4.158, 3.921], [0.003, 0.012, 5.85], [-11.754, -0.037, 5.909], [-7.857, 0.033, 5.869], [-3.92, 0.003, 5.866], [-1.978, 1.382, 5.879], [-13.695, 1.364, 5.889], [-9.823, 1.4, 5.901], [-5.873, 1.397, 5.882], [-15.678, 4.044, 7.687], [-7.852, 4.165, 7.797], [-5.875, 2.862, 7.784], [-3.909, 4.218, 7.854], [-11.768, 4.141, 7.908], [-1.98, 2.762, 7.846], [-9.788, 2.761, 7.895], [-13.714, 2.714, 7.88], [-0.038, 5.4, 9.576], [-7.755, 5.592, 9.694], [-3.966, 0.219, 9.712], [-5.948, 1.612, 9.776], [-11.795, 5.611, 9.827], [-1.847, 1.376, 9.814], [-9.779, 1.394, 9.892], [-13.886, 1.331, 9.869], [-6.814, 4.665, 11.769], [-0.093, 4.355, 11.679], [-4.273, 4.705, 11.805], [-11.338, 4.648, 11.932], [-6.829, 2.136, 12.075], [-1.555, 2.043, 12.162], [-9.246, 2.092, 12.23], [-14.411, 2.039, 12.198], [-3.924, 2.185, 12.375], [-12.147, 2.194, 12.591], [-0.2, 0.661, 13.897], [-5.52, 0.788, 13.939], [-13.29, 4.927, 14.028], [-2.786, 4.955, 14.016], [-8.155, 4.964, 14.078], [-0.212, 3.427, 13.986], [-5.527, 3.534, 14.008], [-10.653, 0.732, 14.06], [-10.616, 3.528, 14.12], [-13.334, 2.129, 15.032], [-2.821, 2.165, 14.972], [-8.094, 2.177, 15.112], [-6.746, 4.846, 16.57], [-4.176, 4.861, 16.53], [-0.24, 1.982, 16.533], [-5.449, 2.085, 16.54], [-11.971, 4.822, 16.568], [-14.621, 4.773, 16.56], [-1.516, 4.753, 16.561], [-9.404, 4.838, 16.67], [-10.681, 2.058, 16.619], [-2.85, 2.075, 17.775], [-13.306, 2.072, 17.807], [-8.049, 2.095, 17.856], [-0.235, 0.663, 19.143], [-10.677, 0.679, 19.206], [-5.448, 0.697, 19.155], [-0.238, 3.451, 19.125], [-10.667, 3.459, 19.202], [-5.443, 3.464, 19.148], [-2.846, 4.846, 19.135], [-13.296, 4.833, 19.167], [-8.044, 4.848, 19.214], [-2.843, 2.072, 20.404], [-13.29, 2.056, 20.435], [-8.089, 2.066, 20.463], [-0.235, 2.069, 21.739], [-10.692, 2.062, 21.81], [-5.465, 2.083, 21.776], [-1.514, 4.774, 21.749], [-11.97, 4.76, 21.782], [-6.744, 4.783, 21.816], [-4.179, 4.923, 21.736], [-14.635, 4.908, 21.769], [-9.408, 4.906, 21.804], [-2.836, 2.065, 23.089], [-13.317, 2.047, 23.116], [-8.083, 2.069, 23.15], [-0.25, 0.678, 24.344], [-10.683, 0.656, 24.404], [-5.475, 0.694, 24.394], [-0.251, 3.458, 24.349], [-10.68, 3.445, 24.422], [-5.474, 3.459, 24.407], [-2.875, 4.843, 24.339], [-13.308, 4.831, 24.383], [-8.073, 4.841, 24.417], [-2.876, 2.08, 25.697], [-13.299, 2.075, 25.748], [-8.069, 2.069, 25.78]]}}], "notes_on_the_results": {"notes": ["in 2 of its 4 cells the two crystals have mixed, so the interface isn't abrupt: the barrier there is that of the mixed layer found, and not of the contact's own crystal and face, and the interface energy includes the heat of that reaction, as far as this thin cell and short search let it go", "the search could add or remove atoms at the chemical potentials given, as if from a reservoir, and the interface energy includes what that gained; had the two crystals been their only source, with pure elements left over, the same cells would give 0.67 J/m², or less if those elements reacted in turn"]}, "run_times": ["structure search with the learned potential PET-MAD, 4 runs (78 to 189 atoms): 505 to 1,078 s each on 16 vCPUs (AMD EPYC).", "r²SCAN relaxation in our DFT code, 4 runs (78 to 189 atoms): 95 to 1,433 s each on 16 vCPUs (AMD EPYC, Intel Xeon).", "r²SCAN single point in our DFT code (175 atoms): 858 s on 16 vCPUs (AMD EPYC).", "r²SCAN single point in our DFT code, 2 runs (78 to 121 atoms): 66 to 90 s each on 16 vCPUs (AMD EPYC).", "r²SCAN single point in our DFT code (189 atoms): 257 s on 60 vCPUs (Intel Xeon)."]}